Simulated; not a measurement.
{"formula": "SiO2", "space_group": "C2/m", "property": "effective masses", "method": {"name": "r²SCAN without spin–orbit coupling or phonons, as the bare bands' conductivity masses, averaged over each edge's carriers at 300 K", "program": "The DFT code and BoltzTraP2 26.3.1", "known_error": "In our tests against HSE06 with spin–orbit coupling, r²SCAN's mean masses were 8% off for the electrons of 12 semiconductors and 13% off for the holes of nine, which were mostly too light."}, "notes": ["A carrier's mass is the harmonic mean over directions.", "The distance to the next band is the least at one k-point, among the states within 0.1 eV of the edge.", "Values are capped at 50 mₑ. A heavier mass is only rough, and the interpolation's noise can make it far too light.", "The remaining notes are on the crystal's structure and ground state.", "The gap in r²SCAN is typically 20 to 30% too narrow, by our tests."], "caution": "The crystal's structure or ground state is in some doubt; see the notes after the results.", "values": {"electron_mass_mₑ": 0.66, "electron_masses_by_direction_mₑ": {"along b": 0.59, "normal to the bc plane": 0.64, "along c": 0.78}, "electron_density_of_states_mass_mₑ": 0.66, "effective_density_of_conduction_states_at_300_K_per_cm3": 1.3e+19, "conduction_bottom_at": "Γ", "distance_to_the_next_conduction_band_eV": 0.74, "hole_mass_mₑ": 2.6, "hole_masses_by_direction_mₑ": {"along b": 1.0, "at 3° from the normal to the bc plane": 6.1, "at 3° from c": "over 50"}, "hole_density_of_states_mass_mₑ": 4.9, "effective_density_of_valence_states_at_300_K_per_cm3": 2.7e+20, "valence_top_at": "Γ", "distance_to_the_next_valence_band_eV": 0.0}, "measured": ["Measured on SiO2 (amorphous): electron mass 0.5 m_e (film, tunnelling effective mass, thermally grown thin oxide, Fowler-Nordheim tunnelling)."], "structure": {"cell": {"a": 25.584, "b": 5.234, "c": 12.194, "beta": 108.96}, "sites": [["Si", "4i", 0.0638, 0, 0.4121], ["Si", "4i", 0.0684, 0, 0.6682], ["Si", "4i", 0.2827, 0, 0.7199], ["Si", "4i", 0.2826, 0, 0.9821], ["Si", "4i", 0.2877, 0, 0.3604], ["Si", "4i", 0.3698, 0, 0.2143], ["Si", "4i", 0.376, 0, 0.6169], ["O", "4e", 0.25, 0.25, 0], ["O", "4i", 0.0024, 0, 0.6327], ["O", "4i", 0.0866, 0, 0.5526], ["O", "4i", 0.2872, 0, 0.8541], ["O", "4i", 0.3187, 0, 0.2646], ["O", "4i", 0.3322, 0, 0.488], ["O", "4i", 0.3444, 0, 0.0747], ["O", "4i", 0.3442, 0, 0.7113], ["O", "8j", 0.0855, 0.2504, 0.3641], ["O", "8j", 0.0926, 0.2503, 0.7436], ["O", "8j", 0.2497, 0.2503, 0.3446]], "relaxed_in": "r²SCAN", "starting_structure": "a calculated one from the Materials Project"}, "ground_state": {"method": "r²SCAN", "program": "dft", "energy_above_hull_meV_per_atom": 19, "magnetic_order": "none"}, "notes_on_the_results": {"notes": ["Holes, whose edge lies at Γ: 1.03 mₑ along b, 6.06 at 3° from the normal to the bc plane and 67 at 3° from c, with a harmonic mean of 2.60. Their density-of-states mass, with all bands and valleys, is 4.89 mₑ. At the edge's own wavevector, the next band lies 0.03 eV lower. Among the states within 0.1 eV of the edge, that vertical distance falls to zero.", "The remaining notes are on the crystal's structure and ground state.", "The crystal lies 19 meV per atom above another structure of this formula, a measured one (COD 9005017) in space group P3_221."]}, "run_times": {"this_property": ["r²SCAN single point with band energies, 5 runs (42 atoms, 15 k-points): from 16 s (bands at 28 k-points) to 1.8 min (bands at 320 k-points) on 16 vCPUs, summing to 4.2 min.", "BoltzTraP2, band interpolation and Boltzmann transport (42 atoms, 10 bands, 362 irreducible k-points): 4 s on 4 vCPUs (AMD EPYC).", "Together these used 68 vCPU-minutes."]}}